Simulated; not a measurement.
{"formula": "C4H10CdCl4F6N2", "space_group": "C2/c", "property": "dielectric response", "method": {"name": "r²SCAN perturbation theory for the field, and r²SCAN+rVV10 finite displacements for the vibrations, at 0 K", "program": "dft", "known_error": "In our tests against measurements, in r²SCAN, electronic permittivities of main-group and closed-shell compounds were typically 4% too high (65 crystals), but no tested crystal was molecular or hydrogen-bonded."}, "notes": ["Harmonic stretches of bonds to H lie several per cent above the real ones.", "The indices and the reflectance, at normal incidence, hold well below the gap and above the vibrations, and the polarisability is by Clausius and Mossotti's relation. A single permittivity is a mean over directions, and the single index and the reflectance follow from the mean electronic permittivity. The principal indices are listed lowest first, and the birefringence is their spread.", "Tensors have x along a and y in the plane of a and b, and a Born tensor is that of the atom at its site's listed position, with a row for each direction of the field. An element's sites are numbered in the structure's order.", "The listed frequencies are harmonic, at Γ and transverse, with each degenerate set given once. Stability away from Γ wasn't calculated.", "The remaining notes are on the crystal's structure and ground state.", "The gap in r²SCAN+rVV10 is typically 20 to 30% too narrow, by our tests."], "caution": "Some of these results are doubtful; see the notes after them.", "values": {"static_permittivity": null, "electronic_permittivity": 2.49, "ionic_permittivity": null, "refractive_index": 1.58, "principal_refractive_indices": [1.541, 1.597, 1.6], "birefringence": 0.06, "reflectance_below_the_gap": 0.05, "electronic_polarisability_Å3_per_formula_unit": 25.6, "static_permittivity_tensor": null, "electronic_permittivity_tensor": [[2.38, 0, 0.01], [0, 2.56, 0], [0.01, 0, 2.55]], "born_charges_e": [{"site": "N", "mean": -0.74, "tensor": [[-0.61, -0.06, -0.06], [-0.14, -0.87, -0.12], [-0.17, -0.07, -0.74]]}, {"site": "H1", "mean": 0.13, "tensor": [[0.08, -0.01, 0.09], [0.03, 0.11, 0.01], [0.07, 0.03, 0.19]]}, {"site": "H2", "mean": 0.15, "tensor": [[0.08, 0.08, 0.01], [0.05, 0.21, 0], [-0.02, -0.01, 0.14]]}, {"site": "H3", "mean": 0.49, "tensor": [[0.23, 0.02, -0.06], [0.02, 0.22, 0.04], [0.03, 0, 1.03]]}, {"site": "H4", "mean": 0.56, "tensor": [[0.18, -0.13, 0.03], [-0.01, 1.28, -0.18], [-0.01, -0.17, 0.22]]}, {"site": "H5", "mean": 0.53, "tensor": [[0.6, 0.32, 0.32], [0.37, 0.49, 0.27], [0.35, 0.28, 0.49]]}, {"site": "Cd", "mean": 2.31, "tensor": [[1.86, -0.03, 0.01], [-0.02, 2.52, -0.1], [-0.06, 0.08, 2.55]]}, {"site": "C1", "mean": 2.17, "tensor": [[2.42, -0.13, -0.24], [-0.05, 2.06, -0.05], [-0.09, -0.04, 2.01]]}, {"site": "C2", "mean": 0.13, "tensor": [[0.29, -0.18, -0.3], [-0.19, 0.06, 0.06], [-0.26, 0.06, 0.04]]}, {"site": "Cl1", "mean": -1.13, "tensor": [[-1.04, -0.07, 0.02], [-0.05, -1.24, -0.08], [0, -0.12, -1.13]]}, {"site": "Cl2", "mean": -1.23, "tensor": [[-0.76, -0.07, -0.15], [-0.08, -1.45, 0.42], [-0.13, 0.42, -1.47]]}, {"site": "F1", "mean": -0.75, "tensor": [[-1.28, 0.17, 0.36], [0.18, -0.38, -0.08], [0.41, -0.09, -0.59]]}, {"site": "F2", "mean": -0.71, "tensor": [[-0.56, 0.02, -0.05], [-0.12, -1.1, -0.29], [-0.08, -0.22, -0.47]]}, {"site": "F3", "mean": -0.74, "tensor": [[-0.57, -0.02, 0.02], [0.03, -0.65, 0.43], [-0.07, 0.38, -1.0]]}], "infrared_active_frequencies_cm-1": [17, 45, 46, 53, 53, 61, 67, 68, 71, 79, 82, 88, 95, 107, 107, 114, 124, 135, 138, 141, 145, 153, 156, 204, 208, 228, 230, 231, 233, 256, 259, 353, 357, 385, 387, 415, 415, 530, 532, 545, 547, 641, 645, 821, 821, 885, 886, 1034, 1035, 1050, 1057, 1114, 1122, 1194, 1195, 1202, 1211, 1249, 1269, 1346, 1352, 1435, 1438, 1470, 1477, 1534, 1535, 1614, 1624, 1639, 1643, 3052, 3063, 3082, 3082, 3136, 3139, 3144, 3145, 3194, 3203], "permittivity_that_each_adds": null, "other_optical_frequencies_cm-1": [32, 40, 54, 58, 60, 73, 79, 80, 84, 90, 94, 101, 102, 107, 118, 119, 137, 150, 153, 157, 162, 169, 202, 211, 213, 249, 262, 267, 353, 361, 386, 386, 416, 423, 532, 532, 544, 547, 641, 644, 821, 822, 886, 888, 1034, 1037, 1054, 1060, 1115, 1119, 1193, 1198, 1208, 1216, 1256, 1261, 1345, 1358, 1437, 1438, 1470, 1477, 1528, 1529, 1616, 1623, 1637, 1644, 3053, 3064, 3082, 3082, 3129, 3139, 3144, 3145, 3194, 3203], "highest_polar_longitudinal_frequency_cm-1": 3217}, "structure": {"cell": {"a": 24.535, "b": 7.187, "c": 7.309, "beta": 87.7}, "sites": [["N", "8f", 0.1491, 0.2249, 0.4721], ["H", "8f", 0.094, 0.2208, 0.7002], ["H", "8f", 0.103, 0.4422, 0.5934], ["H", "8f", 0.1506, 0.2569, 0.3338], ["H", "8f", 0.1519, 0.0807, 0.482], ["H", "8f", 0.1831, 0.2826, 0.5305], ["Cd", "4c", 0.25, 0.25, 0], ["C", "8f", 0.05, 0.2609, 0.4556], ["C", "8f", 0.0991, 0.2933, 0.5697], ["Cl", "8f", 0.1459, 0.2088, 0.0286], ["Cl", "8f", 0.2374, 0.442, 0.6951], ["F", "8f", 0.004, 0.2997, 0.5518], ["F", "8f", 0.0471, 0.0843, 0.3962], ["F", "8f", 0.0521, 0.3708, 0.3061]], "relaxed_in": "r²SCAN+rVV10", "starting_structure": "a measured one from the Crystallography Open Database"}, "ground_state": {"method": "r²SCAN+rVV10", "program": "dft", "energy_above_hull_meV_per_atom": 91, "magnetic_order": "none"}, "notes_on_the_results": {"notes": ["Light that passes straight through the layers has indices of 1.596 and 1.600, which differ by 0.004.", "The static permittivity is too unsure to count as a result. A polar vibration, at 17 cm⁻¹, is too near zero to tell whether the crystal would distort, since for such a vibration a real frequency under 33 cm⁻¹ can't be told from an imaginary one. As calculated, the static permittivity would be 5.89 along b, and from 4.21 to 6.08 in the plane of a and c, with a mean of 5.39. The polar vibrations' mean frequency, weighted by what each adds and taken over inverse squares, is only roughly 52 cm⁻¹.", "The lowest optical vibration's kinetic energy is 85% F and 10% C, and the highest one's 93% H.", "The structure's symmetry forbids piezoelectricity.", "The remaining notes are on the crystal's structure and ground state.", "Its volume ends 7% smaller than in the measured structure from which it began. The calculation leaves out thermal and zero-point expansion."]}, "run_times": {"this_property": ["r²SCAN+rVV10 finite-difference Γ-point phonons with their ground state (54 atoms, 25 k-points): 10 min on 16 vCPUs (AMD EPYC).", "r²SCAN DFPT permittivity and Born charges with their ground state (54 atoms, 25 k-points, further k-points of its own for the field's response): 24 s on 16 vCPUs (AMD EPYC).", "Together these used 2.8 vCPU-hours."]}}